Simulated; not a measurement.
{"formula": "Y4Cu3Ga", "space_group": "Pmm2", "property": "Bader charges", "method": {"name": "r²SCAN, with Bader's analysis of the density", "program": "our DFT code", "known_error": "In our tests on over 100 crystals, our DFT code's and VASP's mean charges of an element differed by 0.01 e in the median, and by about 0.3 e at most, in perchlorates, where our DFT code's match a calculation with all the electrons."}, "notes": ["Sites are numbered by element in the order of the structure's list, and are given only where an element's atoms differ by 0.05 e or more.", "A Bader charge is not an oxidation state: in a salt it's usually smaller, and in an alloy it also counts how the atoms share the space.", "Our own script averages the atoms' charges, and gives any maximum of the density on a bond between two like atoms of a non-metal or metalloid to those atoms.", "Electrons between the atoms, as in an electride, count as an atom's unless the density has a maximum there."], "caution": "The crystal's structure or ground state is in some doubt; see the notes after the results.", "structure": {"cell": {"a": 3.783, "b": 4.405, "c": 10.644}, "sites": [["Y", "1a", 0, 0, 0], ["Y", "1b", 0, 0.5, 0.297], ["Y", "1c", 0.5, 0, 0.5081], ["Y", "1d", 0.5, 0.5, 0.7803], ["Cu", "1a", 0, 0, 0.7122], ["Cu", "1b", 0, 0.5, 0.5782], ["Cu", "1c", 0.5, 0, 0.2154], ["Ga", "1d", 0.5, 0.5, 0.0734]], "relaxed_in": "r²SCAN", "starting_structure": "a calculated one from the Alexandria database"}, "values": {"mean_charges_e": {"Y": 1.51, "Cu": -1.49, "Ga": -1.58}, "charges_of_unlike_sites_e": {"Cu1": -1.49, "Cu2": -1.52, "Cu3": -1.44}, "mean_basin_volumes_Å3": {"Y": 18.0, "Cu": 25.6, "Ga": 28.8}}, "ground_state": {"method": "r²SCAN", "program": "our DFT code", "energy_above_hull_meV_per_atom": 38, "magnetic_order": "ferrimagnetic", "kind_of_order_is_decided_in_this_method": false}, "notes_on_the_results": {"notes": ["The remaining notes are on the crystal's structure and ground state.", "The magnetic order is undecided, since a rougher run with opposed spins, which are slight within the atomic spheres, ended near or below parallel spins and wasn't followed up. DFT often gives a metal weak moments that the real one lacks, so this one's may not be real."]}, "run_times": {"this_property": ["Our DFT code, r²SCAN single point with Bader charges (8 atoms, 528 k-points, spin-polarised): 83 s on 16 vCPUs (Intel Xeon)."]}}